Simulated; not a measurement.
{"formula": "Tl3Y(PO4)2", "space_group": "P-3m1", "property": "Bader charges", "method": {"name": "r²SCAN, with Bader's analysis of the density", "program": "our DFT code", "known_error": "In our tests on over 100 crystals, our DFT code's and VASP's mean charges of an element differed by 0.01 e in the median, and by about 0.3 e at most, in perchlorates, where our DFT code's match a calculation with all the electrons."}, "notes": ["A Bader charge is not an oxidation state: in a salt it's usually smaller, and in an alloy it also counts how the atoms share the space.", "Our own script averages the atoms' charges, and gives any maximum of the density on a bond between two like atoms of a non-metal or metalloid to those atoms.", "The values leave out spin–orbit coupling.", "The remaining notes are on the crystal's structure and ground state.", "The gap in r²SCAN is typically 20 to 30% too narrow, by our tests.", "With spin–orbit coupling a gap in r²SCAN is usually too narrow, so it needn't be nearer the real one than the gap without."], "structure": {"cell": {"a": 5.675, "c": 8.121}, "sites": [["Tl", "1a", 0, 0, 0], ["Tl", "2d", "1/3", "2/3", 0.2311], ["Y", "1b", 0, 0, 0.5], ["P", "2d", "1/3", "2/3", 0.7265], ["O", "2d", "1/3", "2/3", 0.914], ["O", "6i", 0.185, 0.815, 0.6617]], "relaxed_in": "r²SCAN", "starting_structure": "a calculated one, made by putting other elements into a structure from the Materials Project or the Crystallography Open Database and relaxing it with the learned potential PET-OMat"}, "values": {"mean_charges_e": {"Tl": 0.81, "Y": 2.36, "P": 3.87, "O": -1.56}, "mean_basin_volumes_Å3": {"Tl": 27.6, "Y": 12.3, "P": 2.7, "O": 15.7}}, "ground_state": {"method": "r²SCAN", "program": "our DFT code", "energy_above_hull_meV_per_atom": 48, "magnetic_order": "none"}, "run_times": {"this_property": ["Our DFT code, r²SCAN single point with Bader charges (14 atoms, 240 k-points): 19 s on 4 vCPUs (Intel Xeon)."]}}